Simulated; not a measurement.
{"subject": "A step of wet etching: the Si–O bond of Si(CH₂CH₂CF₃)(OH)₂–OSiH₃, attacked in water by water, with 3 further water molecules", "context": "The cluster is a free molecule that stands for one site of a low-k film or a silane's monolayer, with no lattice to hold it. The etchant is met in rinses and every aqueous bath. Clusters and etchants are crossed systematically, so this needn't be a workable etch, and one step's rate isn't a film's etch rate.", "cluster_smiles": "O[Si:1](O)(CCC(F)(F)F)[O:2][SiH3]", "etchant_smiles": "[OH2:3]", "numbered_atoms": "1 is the centre, 2 leaves it, and 3 or an atom like it attacks. Protons on N, O, S and halogens are free to move, so the names are of the starting forms.", "total_charge": 0, "method": {"search": "A learned potential (OrbMol-v2), with a correction for the solvent that we fitted to DFT, searched at random for the complexes, intermediates and saddles, with protons passing directly or by way of the other molecules. It kept only paths on which the named etchant breaks the named bond, though a water may bind the centre too, and which leave the cluster's other bonds whole. So an attack by another of the molecules, on another bond or on a capping group may be faster. Most of that search ran on a quicker network that we taught to copy the potential, which then refined the lowest. All structures are closed shells, so no path by way of radicals, or of the solid's own electrons and holes, was searched.", "structures_and_vibrations": "B3LYP-D4 in PySCF, in a C-PCM continuum of water with SMD's radii (but at least 2 Å for metals), then converged the lowest candidates, followed each saddle downhill to both its ends by relaxations in short steps, and gave the vibrations, by differences of its forces. Its basis is def2-SVP on H to F, and def2-TZVP on heavier atoms without the main groups' f functions, with diffuse functions on N, chalcogens and halogens. Every structure, vibration and energy here is from DFT or beyond. ", "energies": "Final energies are single points by PySCF, in the def2-TZVPD basis with density fitting, in SMD's continuum of water at 25 °C, with SMD18's radii for Br and I and at least 2 Å for each metal. Elements past Kr have def2's scalar-relativistic core potentials, and there is no other relativity, no spin–orbit coupling and no counterpoise correction. The second continuum is C-PCM, with 1.2 times the van der Waals radii (1.32 Å for H, and at least 2.4 Å for metals) and no surface tensions. The values in a vacuum are on the same structures. There most ions with two or more negative charges don't bind their last electrons, which only the basis holds in. CCSD(T) is a composite estimate of its basis limit in a vacuum, with ωB97M-V's solvation energy added: Hartree–Fock in quadruple zeta, MP2's correlation extrapolated from triple and quadruple zeta (both by PySCF), and Psi4's DLPNO-CCSD(T) less its local MP2 in triple zeta, with its normal cut-offs, but for a tight one on pairs and looser ones on triples. The bases are jun-cc-pV(n+d)Z for H, B to F and Al to Cl, cc-pwCVnZ for the d block, and aug-cc-pwCVnZ less its highest diffuse shell for the heavier p block, with core potentials from Cu on. The d block's outer cores and the heavier p block's d shells are correlated, and other cores are frozen. On 14 small reactions of ours, the local approximation was 0.014 eV (0.6% of their mean size) from canonical CCSD(T) on average, and at most 0.04 eV (3%), and bound every complex a little too weakly.", "charges_and_bond_orders": "Charges, Wiberg's bond orders (both in intrinsic atomic orbitals) and frontier levels are ωB97M-V's in SMD. Atoms are numbered by their lines in that point's own structure, and angles are in degrees.", "free_energies": "A free energy adds to each method's energy the zero-point and thermal terms of a rigid rotor and harmonic oscillator, with Grimme's free-rotor entropy for soft modes, at 1 mol/L. Each state is the lowest arrangement that was found for it, with no symmetry number or entropy of conformers, so values are for one bond. Changes of conformer and of hydrogen bonds, the moves of protons away from an intermediate's centre or within the reactants' and products' complexes, and a metal's uptake of water are all taken to be fast.", "barriers_and_rates": "The barrier is the largest rise in free energy along the path, from the separate reactants, their complex, or any intermediate that is reached before that rise's top. B3LYP-D4, with estimated thermal terms, judges which minima off the path are so reached. But where such a minimum seemed deep enough to raise the barrier, and its way in lay within about 30 kJ/mol of that top, ωB97M-V at 25 °C settles it for all methods. Every method's barrier is along the path that is lowest by ωB97M-V, which needn't be its own lowest. Rates are Eyring's, with no tunnelling or recrossing. The continuum is that of pure water at 25 °C at every temperature, which is a rough stand-in for a hot or concentrated bath, and its own entropy is counted in the energy. Bringing molecules together costs a gas's entropy here, so a barrier from the separate reactants probably grows too fast with temperature, by roughly 15 kJ/mol in 100 K, and these rates give no reliable activation energy."}, "known_errors": "These calculations missed their check against measurements, in every method. On 31 measured rates of molecules in water, ωB97M-V's barriers are 13 kJ/mol (17%) off on average, which is over a hundredfold in rate. It orders 49 of 53 clearly different pairs of molecules' rates rightly, but its differences are about as far off as the measured ones are large. Against 19 etch rates of Si, Ge and their compounds, each taken as one site's barrier, it's 27 kJ/mol (30%) off, and orders only 16 of 21 clear pairs rightly, so it doesn't predict selectivities. Its 22 activation energies are 30 kJ/mol (51%) too low on average. No molecule tested an oxidation, fluoride's attack on Si, or any bond of Si or Ge but Si–O, and nothing tested HfO₂, ZrO₂, a low-k film or any III–V compound but AlN. For Si–O bonds, ωB97M-V's barriers are 13 kJ/mol (19%) too high on average for four methylsiloxanes with H₃O⁺ and OH⁻, but 30 (30%) too low against six etch rates of silica. In our own tests, three new searches in place of the one, with an earlier and less thorough way of following them up, moved 102 barriers by 4 kJ/mol (6%) on average, 13 of them by over 10, and by at most 26. Converging and vibrating the structures again in a triple-zeta basis on every atom moved 21 smaller cases' barriers by 1.2 kJ/mol (1.4%) on average, and by at most 4. The forces leave out the grid's response. Adding it, on a finer grid, moved 34 structures' free energies by 0.3 kJ/mol on average (0.4% of a typical barrier), and by at most 3.", "separate_reactants": {"about": "The zero of every level is the cluster alone at 1 mol/L, and the etchant together with its waters at 13.8 mol/L, which is pure water's 55.3 shared among such clusters, each in the continuum.", "cluster": {"centre": "Si2", "centre's_charge": 1.87, "centre's_neighbours": [{"atoms": "Si2–O10", "group": "O(Si), which leaves", "length_ang": 1.628, "bond_order": 0.73, "charge": -1.02, "hydrogen_bonds_accepted": 0}, {"atoms": "Si2–O1", "group": "OH", "length_ang": 1.647, "bond_order": 0.75, "charge": -0.91, "hydrogen_bonds_accepted": 0, "angle_from_the_leaving_atom": 105}, {"atoms": "Si2–O3", "group": "OH", "length_ang": 1.644, "bond_order": 0.76, "charge": -0.91, "hydrogen_bonds_accepted": 0, "angle_from_the_leaving_atom": 109}, {"atoms": "Si2–C4", "group": "CH₂(C)", "length_ang": 1.853, "bond_order": 0.76, "charge": -0.75, "angle_from_the_leaving_atom": 112}], "highest_filled_eV": -10.877, "lowest_empty_eV": 0.72, "imaginary_modes_counted_as_real_per_cm": ["7i"]}, "etchant_with_its_waters": {"molecules": "4 H₂O", "highest_filled_eV": -11.552}}, "mechanism": "associative: the centre takes a new group, and the bond breaks afterwards", "lowest_path_found": [{"point": "the reactants' complex", "molecules": "Si₂C₃H₉O₃F₃ + 4 H₂O", "free_energy_at_25_C_kJ_per_mol": {"ωB97M-V": 11.0, "PBE0-D3(BJ)": 7.0, "r²SCAN-D4": 5.7, "LC-ωPBE-D3(BJ)": 11.9, "ωB97M-V in C-PCM": 13.7}, "energy_without_thermal_terms_by_ωB97M-V_kJ_per_mol": -41.2, "centre": "Si2", "centre's_charge": 1.83, "centre's_neighbours": [{"atoms": "Si2–O10", "group": "O(Si), which leaves", "length_ang": 1.629, "bond_order": 0.74, "charge": -1.0, "hydrogen_bonds_accepted": 0}, {"atoms": "Si2–O1", "group": "OH", "length_ang": 1.649, "bond_order": 0.74, "charge": -0.91, "hydrogen_bonds_accepted": 1, "angle_from_the_leaving_atom": 106}, {"atoms": "Si2–O3", "group": "OH", "length_ang": 1.648, "bond_order": 0.75, "charge": -0.91, "hydrogen_bonds_accepted": 1, "angle_from_the_leaving_atom": 110}, {"atoms": "Si2–C4", "group": "CH₂(C)", "length_ang": 1.854, "bond_order": 0.77, "charge": -0.74, "angle_from_the_leaving_atom": 109}], "imaginary_modes_counted_as_real_per_cm": ["4i"]}, {"point": "saddle 1", "what": "Between the two ends of its descents, Si2–O12 forms, H25 moves from O12 to O15 and H31 moves from O15 to O14.", "unstable_mode_per_cm": "716i", "that_mode_mostly_changes": ["O15–H31", "O14–H31"], "free_energy_at_25_C_kJ_per_mol": {"ωB97M-V": 101.5, "PBE0-D3(BJ)": 94.6, "r²SCAN-D4": 83.4, "LC-ωPBE-D3(BJ)": 100.1, "ωB97M-V in C-PCM": 106.6}, "energy_without_thermal_terms_by_ωB97M-V_kJ_per_mol": 37.6, "note": "By ωB97M-V, with the thermal terms, it lies under a neighbouring minimum, and so is no barrier from that side.", "centre": "Si2", "centre's_charge": 1.77, "centre's_neighbours": [{"atoms": "Si2–O10", "group": "O(Si), which leaves", "length_ang": 1.76, "bond_order": 0.55, "charge": -1.04, "hydrogen_bonds_accepted": 0}, {"atoms": "Si2–O1", "group": "OH", "length_ang": 1.717, "bond_order": 0.65, "charge": -0.88, "hydrogen_bonds_accepted": 1, "angle_from_the_leaving_atom": 89}, {"atoms": "Si2–O3", "group": "OH", "length_ang": 1.709, "bond_order": 0.66, "charge": -0.87, "hydrogen_bonds_accepted": 1, "angle_from_the_leaving_atom": 89}, {"atoms": "Si2–C4", "group": "CH₂(C)", "length_ang": 1.894, "bond_order": 0.73, "charge": -0.72, "angle_from_the_leaving_atom": 97}, {"atoms": "Si2–O12", "group": "OH", "length_ang": 1.838, "bond_order": 0.49, "charge": -0.87, "hydrogen_bonds_accepted": 1, "angle_from_the_leaving_atom": 173}], "other_changing_bonds": [{"atoms": "O12–H25", "length_ang": 1.476, "bond_order": 0.23}, {"atoms": "O14–H31", "length_ang": 1.21, "bond_order": 0.42}, {"atoms": "O15–H25", "length_ang": 1.05, "bond_order": 0.61}, {"atoms": "O15–H31", "length_ang": 1.213, "bond_order": 0.42}]}, {"point": "intermediate 1", "what": "an adduct", "molecules": "Si₂C₃H₁₀O₄F₃⁻ + H₃O⁺ + 2 H₂O", "free_energy_at_25_C_kJ_per_mol": {"ωB97M-V": 103.9, "PBE0-D3(BJ)": 99.4, "r²SCAN-D4": 89.8, "LC-ωPBE-D3(BJ)": 104.5, "ωB97M-V in C-PCM": 109.3}, "energy_without_thermal_terms_by_ωB97M-V_kJ_per_mol": 33.5, "centre": "Si2", "centre's_charge": 1.77, "centre's_neighbours": [{"atoms": "Si2–O10", "group": "O(Si), which leaves", "length_ang": 1.766, "bond_order": 0.54, "charge": -1.04, "hydrogen_bonds_accepted": 0}, {"atoms": "Si2–O1", "group": "OH", "length_ang": 1.729, "bond_order": 0.62, "charge": -0.86, "hydrogen_bonds_accepted": 1, "angle_from_the_leaving_atom": 89}, {"atoms": "Si2–O3", "group": "OH", "length_ang": 1.712, "bond_order": 0.66, "charge": -0.87, "hydrogen_bonds_accepted": 1, "angle_from_the_leaving_atom": 89}, {"atoms": "Si2–C4", "group": "CH₂(C)", "length_ang": 1.896, "bond_order": 0.73, "charge": -0.72, "angle_from_the_leaving_atom": 96}, {"atoms": "Si2–O12", "group": "OH", "length_ang": 1.809, "bond_order": 0.52, "charge": -0.9, "hydrogen_bonds_accepted": 1, "angle_from_the_leaving_atom": 173}]}, {"point": "saddle 2", "what": "Between the two ends of its descents, Si2–O10 breaks and H30 moves from O14 to O10.", "unstable_mode_per_cm": "290i", "that_mode_mostly_changes": ["O10–H30", "O14–H30"], "free_energy_at_25_C_kJ_per_mol": {"ωB97M-V": 93.8, "PBE0-D3(BJ)": 91.9, "r²SCAN-D4": 84.4, "LC-ωPBE-D3(BJ)": 94.4, "ωB97M-V in C-PCM": 101.9}, "energy_without_thermal_terms_by_ωB97M-V_kJ_per_mol": 36.8, "note": "By ωB97M-V, with the thermal terms, it lies under a neighbouring minimum, and so is no barrier from that side.", "centre": "Si2", "centre's_charge": 1.78, "centre's_neighbours": [{"atoms": "Si2–O10", "group": "O(Si), which leaves", "length_ang": 1.901, "bond_order": 0.41, "charge": -0.94, "hydrogen_bonds_accepted": 1}, {"atoms": "Si2–O1", "group": "OH", "length_ang": 1.763, "bond_order": 0.59, "charge": -0.96, "hydrogen_bonds_accepted": 0, "angle_from_the_leaving_atom": 172}, {"atoms": "Si2–O3", "group": "OH", "length_ang": 1.686, "bond_order": 0.69, "charge": -0.89, "hydrogen_bonds_accepted": 0, "angle_from_the_leaving_atom": 84}, {"atoms": "Si2–C4", "group": "CH₂(C)", "length_ang": 1.891, "bond_order": 0.71, "charge": -0.72, "angle_from_the_leaving_atom": 90}, {"atoms": "Si2–O15", "group": "OH", "length_ang": 1.702, "bond_order": 0.67, "charge": -0.87, "hydrogen_bonds_accepted": 1, "angle_from_the_leaving_atom": 86}], "other_changing_bonds": [{"atoms": "O10–H30", "length_ang": 1.293, "bond_order": 0.34}, {"atoms": "O14–H30", "length_ang": 1.135, "bond_order": 0.5}], "other_imaginary_modes_counted_as_real_per_cm": ["16i"]}, {"point": "the products' complex", "molecules": "SiC₃H₇O₃F₃ + SiH₄O + 3 H₂O", "free_energy_at_25_C_kJ_per_mol": {"ωB97M-V": 27.8, "PBE0-D3(BJ)": 22.2, "r²SCAN-D4": 21.1, "LC-ωPBE-D3(BJ)": 28.6, "ωB97M-V in C-PCM": 28.6}, "energy_without_thermal_terms_by_ωB97M-V_kJ_per_mol": -24.5, "centre": "Si2", "centre's_charge": 1.85, "centre's_neighbours": [{"atoms": "Si2–O10", "group": "OH(Si), which leaves", "length_ang": 3.612, "bond_order": 0, "charge": -0.9, "hydrogen_bonds_accepted": 1}, {"atoms": "Si2–O1", "group": "OH", "length_ang": 1.65, "bond_order": 0.74, "charge": -0.92, "hydrogen_bonds_accepted": 0}, {"atoms": "Si2–O3", "group": "OH", "length_ang": 1.633, "bond_order": 0.79, "charge": -0.93, "hydrogen_bonds_accepted": 0}, {"atoms": "Si2–C4", "group": "CH₂(C)", "length_ang": 1.859, "bond_order": 0.75, "charge": -0.75}, {"atoms": "Si2–O15", "group": "OH", "length_ang": 1.651, "bond_order": 0.73, "charge": -0.91, "hydrogen_bonds_accepted": 1}]}], "barrier": {"at_25_C_kJ_per_mol": {"ωB97M-V": 103.9, "PBE0-D3(BJ)": 99.4, "r²SCAN-D4": 89.8, "LC-ωPBE-D3(BJ)": 104.5, "ωB97M-V in C-PCM": 109.3}, "range_over_the_methods_kJ_per_mol": 19.5, "that_range_as_percent_of_ωB97M-V's_barrier": 19, "by_ωB97M-V_it_runs": "from the separate reactants to intermediate 1", "its_parts_by_ωB97M-V_kJ_per_mol": {"energy_in_a_vacuum": 21.4, "the_continuum": 12.1, "zero_point_energy": 14.9, "thermal_enthalpy": -6.4, "minus_T_times_entropy": 62.0}, "the_same_rise_by_the_structures'_B3LYP-D4_kJ_per_mol": 110.2}, "rates": [{"celsius": 25, "barrier_by_ωB97M-V_kJ_per_mol": 103.9, "log10_of_the_rate_per_second_in_pure_water": {"ωB97M-V": -5.4, "PBE0-D3(BJ)": -4.6, "r²SCAN-D4": -2.9, "LC-ωPBE-D3(BJ)": -5.5, "ωB97M-V in C-PCM": -6.3}}, {"celsius": 80, "barrier_by_ωB97M-V_kJ_per_mol": 115.4, "log10_of_the_rate_per_second_in_pure_water": {"ωB97M-V": -4.2, "PBE0-D3(BJ)": -3.5, "r²SCAN-D4": -2.1, "LC-ωPBE-D3(BJ)": -4.3, "ωB97M-V in C-PCM": -5.0}}, {"celsius": 160, "barrier_by_ωB97M-V_kJ_per_mol": 132.3, "log10_of_the_rate_per_second_in_pure_water": {"ωB97M-V": -3.0, "PBE0-D3(BJ)": -2.4, "r²SCAN-D4": -1.3, "LC-ωPBE-D3(BJ)": -3.1, "ωB97M-V in C-PCM": -3.6}}], "another_path": {"mechanism": "associative: the centre takes a new group, and the bond breaks afterwards", "points": ["the reactants' complex", {"point": "saddle 3", "what": "Between the two ends of its descents, Si2–O14 forms.", "unstable_mode_per_cm": "99i", "that_mode_mostly_changes": ["Si2–O14"], "free_energy_at_25_C_kJ_per_mol": {"ωB97M-V": 59.4, "PBE0-D3(BJ)": 64.9, "r²SCAN-D4": 60.4, "LC-ωPBE-D3(BJ)": 64.1, "ωB97M-V in C-PCM": 64.5}, "energy_without_thermal_terms_by_ωB97M-V_kJ_per_mol": 3.0, "centre": "Si2", "centre's_charge": 1.8, "centre's_neighbours": [{"atoms": "Si2–O10", "group": "O(Si), which leaves", "length_ang": 1.694, "bond_order": 0.64, "charge": -1.03, "hydrogen_bonds_accepted": 0}, {"atoms": "Si2–O1", "group": "OH", "length_ang": 1.662, "bond_order": 0.74, "charge": -0.9, "hydrogen_bonds_accepted": 0, "angle_from_the_leaving_atom": 100}, {"atoms": "Si2–O3", "group": "OH", "length_ang": 1.677, "bond_order": 0.69, "charge": -0.87, "hydrogen_bonds_accepted": 1, "angle_from_the_leaving_atom": 96}, {"atoms": "Si2–C4", "group": "CH₂(C)", "length_ang": 1.872, "bond_order": 0.75, "charge": -0.72, "angle_from_the_leaving_atom": 101}, {"atoms": "Si2–O14", "group": "OH₂", "length_ang": 2.255, "bond_order": 0.22, "charge": -0.75, "hydrogen_bonds_accepted": 0, "angle_from_the_leaving_atom": 175}]}, {"point": "intermediate 2", "what": "an adduct", "molecules": "Si₂C₃H₁₁O₄F₃ + 3 H₂O", "free_energy_at_25_C_kJ_per_mol": {"ωB97M-V": 58.2, "PBE0-D3(BJ)": 62.3, "r²SCAN-D4": 57.4, "LC-ωPBE-D3(BJ)": 61.2, "ωB97M-V in C-PCM": 63.1}, "energy_without_thermal_terms_by_ωB97M-V_kJ_per_mol": 0.6, "centre": "Si2", "centre's_charge": 1.78, "centre's_neighbours": [{"atoms": "Si2–O10", "group": "O(Si), which leaves", "length_ang": 1.724, "bond_order": 0.6, "charge": -1.03, "hydrogen_bonds_accepted": 0}, {"atoms": "Si2–O1", "group": "OH", "length_ang": 1.671, "bond_order": 0.73, "charge": -0.91, "hydrogen_bonds_accepted": 0, "angle_from_the_leaving_atom": 97}, {"atoms": "Si2–O3", "group": "OH", "length_ang": 1.687, "bond_order": 0.68, "charge": -0.88, "hydrogen_bonds_accepted": 1, "angle_from_the_leaving_atom": 93}, {"atoms": "Si2–C4", "group": "CH₂(C)", "length_ang": 1.881, "bond_order": 0.74, "charge": -0.72, "angle_from_the_leaving_atom": 98}, {"atoms": "Si2–O14", "group": "OH₂", "length_ang": 2.045, "bond_order": 0.32, "charge": -0.72, "hydrogen_bonds_accepted": 0, "angle_from_the_leaving_atom": 175}]}, {"point": "saddle 4", "what": "Between the two ends of its descents, H30 moves from O1 to O14.", "unstable_mode_per_cm": "141i", "that_mode_mostly_changes": ["O14–H30", "O1–H30"], "free_energy_at_25_C_kJ_per_mol": {"ωB97M-V": 96.1, "PBE0-D3(BJ)": 94.7, "r²SCAN-D4": 86.7, "LC-ωPBE-D3(BJ)": 96.1, "ωB97M-V in C-PCM": 104.3}, "energy_without_thermal_terms_by_ωB97M-V_kJ_per_mol": 39.1, "note": "By ωB97M-V, with the thermal terms, it lies under a neighbouring minimum, and so is no barrier from that side.", "centre": "Si2", "centre's_charge": 1.79, "centre's_neighbours": [{"atoms": "Si2–O10", "group": "O(Si), which leaves", "length_ang": 1.754, "bond_order": 0.55, "charge": -1.05, "hydrogen_bonds_accepted": 0}, {"atoms": "Si2–O1", "group": "OH₂", "length_ang": 1.797, "bond_order": 0.51, "charge": -0.73, "hydrogen_bonds_accepted": 0, "angle_from_the_leaving_atom": 84}, {"atoms": "Si2–O3", "group": "OH", "length_ang": 1.688, "bond_order": 0.72, "charge": -0.9, "hydrogen_bonds_accepted": 0, "angle_from_the_leaving_atom": 90}, {"atoms": "Si2–C4", "group": "CH₂(C)", "length_ang": 1.887, "bond_order": 0.72, "charge": -0.72, "angle_from_the_leaving_atom": 95}, {"atoms": "Si2–O12", "group": "OH", "length_ang": 1.777, "bond_order": 0.56, "charge": -0.9, "hydrogen_bonds_accepted": 1, "angle_from_the_leaving_atom": 169}], "other_changing_bonds": [{"atoms": "O1–H30", "length_ang": 1.121, "bond_order": 0.51}, {"atoms": "O14–H30", "length_ang": 1.321, "bond_order": 0.33}]}, "intermediate 1", "saddle 2", "the products' complex"], "barrier_at_25_C_kJ_per_mol": {"ωB97M-V": 103.9, "PBE0-D3(BJ)": 99.4, "r²SCAN-D4": 89.8, "LC-ωPBE-D3(BJ)": 104.5, "ωB97M-V in C-PCM": 109.3}}, "net_reaction": {"about": "That bond's reaction with the neutral reagent, between separate molecules in the continuum with no explicit water, each at 1 mol/L but for water, which is pure. Against eight measured equilibria, ωB97M-V's net reactions are 28 kJ/mol (109%) too favourable for the four in which HF replaces a borate's OH, and 6 (47%) off on average for the rest.", "smiles": "O + O[Si](O)(CCC(F)(F)F)O[SiH3] >> O[SiH3] + O[Si](O)(O)CCC(F)(F)F", "free_energy_at_25_C_kJ_per_mol": {"ωB97M-V": 7.5, "PBE0-D3(BJ)": 8.1, "r²SCAN-D4": 6.4, "LC-ωPBE-D3(BJ)": 9.8, "CCSD(T)": 9.7, "ωB97M-V in C-PCM": 8.1}, "energy_without_thermal_terms_by_ωB97M-V_kJ_per_mol": 19.7}, "other_saddles_or_held_points": {"about": "These are the structures' own B3LYP-D4 energies, with no thermal terms, above the reactants' complex. None is on the paths above.", "list": [{"between": ["the products' complex", "intermediate 2"], "is_a_saddle": true, "energy_kJ_per_mol": 106.1, "changing_bonds_ang": ["Si–O 1.82", "O–H 1.55", "O–H 1.55", "O–H 1.02", "O–H 1.20", "O–H 1.03", "O–H 1.22"]}]}, "starts_in_the_search": 9652, "series": ["Si(OH)₂R–OSiH₃, in which what changes is the group R on the centre", "Si(CH₂CH₂CF₃)(OH)₂–OSiH₃ with each etchant"], "structures_ang": {"the separate cluster": ["O -0.792 2.038 1.823", "Si 0.212 1.144 0.870", "O 1.757 1.158 1.431", "C -0.317 -0.629 0.783", "C 0.558 -1.507 -0.119", "C 0.096 -2.942 -0.183", "F 0.895 -3.696 -0.977", "F 0.086 -3.548 1.030", "F -1.160 -3.069 -0.678", "O 0.158 1.873 -0.585", "Si -0.651 2.326 -1.943", "H -0.888 1.791 2.756", "H 2.221 2.004 1.524", "H -0.327 -1.026 1.813", "H -1.362 -0.640 0.431", "H 0.568 -1.137 -1.156", "H 1.601 -1.532 0.231", "H -1.427 1.180 -2.474", "H -1.574 3.444 -1.630", "H 0.345 2.767 -2.946"], "the reactants' complex": ["O 1.264 0.058 0.739", "Si 0.105 -0.777 -0.085", "O -1.387 -0.183 0.283", "C 0.313 -0.701 -1.926", "C 0.202 0.707 -2.523", "C 0.323 0.730 -4.027", "F 0.209 1.988 -4.521", "F 1.513 0.255 -4.471", "F -0.632 -0.007 -4.645", "O 0.243 -2.323 0.414", "Si 0.401 -3.452 1.599", "O -1.918 -0.408 2.906", "O -1.547 2.610 0.022", "O 1.168 2.714 0.416", "O 0.749 -0.116 3.497", "H 1.293 1.049 0.607", "H -1.669 -0.271 1.238", "H -0.453 -1.364 -2.364", "H 1.293 -1.145 -2.168", "H 0.989 1.373 -2.139", "H -0.766 1.173 -2.287", "H 1.646 -3.213 2.367", "H -0.764 -3.391 2.515", "H 0.459 -4.784 0.955", "H -0.992 -0.313 3.241", "H -2.177 -1.314 3.133", "H -2.059 2.958 0.768", "H -1.604 1.631 0.108", "H 1.587 2.997 -0.411", "H 0.194 2.802 0.255", "H 1.049 0.000 2.567", "H 0.966 0.719 3.939"], "saddle 1": ["O 1.765 0.417 0.205", "Si 0.111 -0.042 0.252", "O -1.110 1.148 0.143", "C -0.306 -1.857 0.599", "C -0.337 -2.827 -0.582", "C -0.621 -4.254 -0.188", "F -0.638 -5.084 -1.263", "F 0.302 -4.765 0.665", "F -1.822 -4.408 0.424", "O 0.115 -0.163 -1.505", "Si -0.910 0.145 -2.724", "O 0.131 0.314 2.054", "O -0.177 3.576 -0.761", "O 1.947 3.040 0.742", "O 0.797 2.621 2.822", "H 2.117 0.306 -0.692", "H -1.456 1.419 1.005", "H -1.284 -1.858 1.111", "H 0.419 -2.214 1.350", "H 0.622 -2.842 -1.121", "H -1.114 -2.556 -1.311", "H -0.420 -0.545 -3.948", "H -2.290 -0.347 -2.452", "H -1.006 1.598 -3.036", "H 0.464 1.659 2.562", "H 0.680 -0.302 2.561", "H -0.588 2.705 -0.532", "H -0.060 3.554 -1.723", "H 1.237 3.373 0.114", "H 2.039 2.074 0.495", "H 1.385 2.938 1.809", "H 0.009 3.179 2.926"], "intermediate 1": ["O 1.521 0.821 0.283", "Si 0.003 -0.005 0.237", "O -1.431 0.891 -0.030", "C -0.004 -1.866 0.598", "C 0.362 -2.825 -0.535", "C 0.425 -4.268 -0.106", "F 0.735 -5.094 -1.139", "F 1.360 -4.498 0.850", "F -0.749 -4.726 0.399", "O 0.185 -0.154 -1.513", "Si -0.804 -0.128 -2.799", "O -0.206 0.380 1.992", "O -0.858 3.436 -0.895", "O 1.142 3.335 0.727", "O -0.184 2.877 2.829", "H 1.956 0.771 -0.583", "H -1.896 1.106 0.793", "H -1.012 -2.103 0.978", "H 0.676 -2.028 1.451", "H 1.348 -2.590 -0.963", "H -0.367 -2.784 -1.356", "H -0.091 -0.722 -3.963", "H -2.048 -0.919 -2.584", "H -1.212 1.252 -3.182", "H -0.228 1.896 2.591", "H 0.419 -0.090 2.562", "H -1.153 2.509 -0.703", "H -0.642 3.447 -1.841", "H 0.403 3.506 0.036", "H 1.403 2.356 0.559", "H 0.648 3.288 1.641", "H 0.301 2.929 3.667"], "saddle 2": ["O -0.823 -3.004 0.802", "Si 0.191 -1.623 0.385", "O 1.118 -1.897 1.767", "C -1.185 -0.324 0.357", "C -1.283 0.424 1.691", "C -2.424 1.405 1.762", "F -3.636 0.826 1.587", "F -2.343 2.388 0.819", "F -2.478 2.044 2.956", "O 1.472 -0.259 0.051", "Si 2.800 0.096 0.969", "O -0.515 3.011 -1.527", "O 0.268 -0.850 -3.421", "O 1.229 1.084 -1.958", "O 0.639 -2.259 -1.129", "H -1.647 -3.063 0.299", "H 0.789 -2.627 2.310", "H -1.000 0.392 -0.457", "H -2.145 -0.820 0.143", "H -1.433 -0.268 2.535", "H -0.367 0.998 1.901", "H 3.765 -1.026 1.057", "H 2.451 0.565 2.332", "H 3.479 1.221 0.269", "H 0.868 -1.171 -4.110", "H 0.405 -1.453 -2.644", "H -0.085 3.834 -1.243", "H 0.847 0.448 -2.641", "H -1.085 2.757 -0.782", "H 1.327 0.467 -1.010", "H 0.241 -3.131 -1.271", "H 0.559 1.817 -1.799"], "the products' complex": ["O -3.032 -0.072 -0.595", "Si -1.455 0.308 -0.291", "O -1.459 1.644 0.650", "C -0.503 0.704 -1.837", "C -0.364 -0.476 -2.805", "C 0.421 -0.144 -4.048", "F -0.136 0.858 -4.772", "F 1.692 0.244 -3.780", "F 0.518 -1.207 -4.885", "O 1.762 -0.644 1.048", "Si 3.034 -0.649 -0.014", "O -1.230 1.140 3.305", "O 1.502 1.109 3.005", "O -1.885 -1.470 3.007", "O -0.818 -0.999 0.491", "H -3.227 -0.881 -1.090", "H -1.447 1.533 1.635", "H 0.493 1.064 -1.529", "H -1.003 1.553 -2.333", "H -1.346 -0.839 -3.148", "H 0.154 -1.325 -2.332", "H 3.212 0.686 -0.639", "H 2.704 -1.652 -1.050", "H 4.296 -1.027 0.672", "H 0.530 1.183 3.170", "H -1.711 1.617 3.998", "H 1.782 2.001 2.747", "H 1.713 0.041 1.782", "H -1.516 0.191 3.360", "H -1.331 -2.100 3.492", "H 0.157 -0.949 0.686", "H -1.509 -1.444 2.096"], "saddle 3": ["O 0.955 2.074 -1.584", "Si 0.419 1.130 -0.326", "O -1.212 1.223 0.050", "C 1.299 -0.489 -0.001", "C 0.660 -1.263 1.159", "C 1.358 -2.562 1.468", "F 0.764 -3.224 2.493", "F 2.656 -2.398 1.824", "F 1.362 -3.420 0.416", "O 0.965 2.063 0.979", "Si 2.195 2.402 1.994", "O -1.523 -2.423 -1.471", "O -2.995 -0.871 0.224", "O -0.440 0.039 -2.101", "O -2.590 1.464 -3.070", "H 1.391 2.888 -1.290", "H -1.373 1.774 0.832", "H 1.332 -1.114 -0.902", "H 2.343 -0.240 0.252", "H 0.666 -0.679 2.092", "H -0.386 -1.523 0.942", "H 2.716 1.165 2.633", "H 3.315 3.061 1.270", "H 1.705 3.318 3.052", "H -2.094 -1.997 -0.784", "H -0.873 -2.940 -0.971", "H -3.020 -1.140 1.155", "H -2.363 -0.113 0.194", "H -1.203 0.542 -2.475", "H -0.793 -0.861 -1.899", "H -2.356 2.062 -3.798", "H -2.883 2.054 -2.357"], "intermediate 2": ["O 0.877 2.119 -1.580", "Si 0.340 1.085 -0.383", "O -1.274 1.187 0.099", "C 1.284 -0.502 -0.018", "C 0.673 -1.267 1.162", "C 1.413 -2.532 1.507", "F 0.837 -3.190 2.545", "F 2.702 -2.313 1.866", "F 1.455 -3.416 0.478", "O 0.904 2.020 0.951", "Si 2.168 2.323 1.929", "O -1.506 -2.316 -1.498", "O -3.036 -0.910 0.258", "O -0.450 0.116 -2.002", "O -2.491 1.489 -3.125", "H 1.304 2.912 -1.225", "H -1.366 1.702 0.915", "H 1.331 -1.152 -0.902", "H 2.323 -0.222 0.223", "H 0.658 -0.658 2.079", "H -0.364 -1.567 0.954", "H 2.576 1.108 2.685", "H 3.349 2.801 1.159", "H 1.785 3.377 2.904", "H -2.106 -1.957 -0.796", "H -0.865 -2.868 -1.025", "H -3.041 -1.211 1.179", "H -2.416 -0.140 0.241", "H -1.188 0.621 -2.434", "H -0.803 -0.800 -1.832", "H -2.212 2.066 -3.853", "H -2.860 2.093 -2.461"], "saddle 4": ["O 1.794 -0.685 -0.309", "Si 0.251 -1.602 -0.230", "O 0.167 -3.271 -0.471", "C -1.311 -0.598 0.105", "C -1.088 0.904 -0.108", "C -2.309 1.745 0.162", "F -2.078 3.064 -0.066", "F -3.370 1.410 -0.613", "F -2.738 1.655 1.446", "O 0.222 -1.350 -1.967", "Si -0.419 -2.128 -3.242", "O 0.600 -1.789 1.502", "O 1.683 3.317 0.056", "O 2.390 1.029 1.324", "O 0.519 0.324 3.133", "H 1.989 -0.358 -1.204", "H 0.166 -3.776 0.355", "H -1.666 -0.780 1.130", "H -2.094 -0.952 -0.584", "H -0.783 1.122 -1.143", "H -0.303 1.296 0.554", "H -0.470 -1.187 -4.393", "H 0.389 -3.306 -3.658", "H -1.807 -2.600 -2.976", "H 0.447 -0.494 2.565", "H 1.444 -2.216 1.712", "H 1.993 4.143 0.459", "H 0.715 3.386 0.063", "H 2.153 1.896 0.900", "H 2.082 0.087 0.452", "H 1.738 0.904 2.066", "H -0.306 0.810 2.980"]}, "run_times": ["search by a learned potential (OrbMol-v2) plus a model of solvation (32 atoms): 1,040 s on 32 vCPUs (AMD EPYC).", "convergence of saddles, with the descents to their ends, by B3LYP-D4 in C-PCM water, in PySCF, 5 runs (32 atoms): 859 to 1,527 s each on 16 vCPUs (AMD EPYC, Intel Xeon).", "relaxation of the lowest candidates by B3LYP-D4 in C-PCM water, in PySCF, 4 runs (32 atoms): 608 to 858 s each on 16 vCPUs (AMD EPYC, Intel Xeon).", "vibrations by B3LYP-D4 in C-PCM water, in PySCF, 8 runs (32 atoms): 747 to 1,373 s each on 32 vCPUs (AMD EPYC, Intel Xeon).", "def2-TZVPD single points in PySCF, in four functionals in SMD water, and in ωB97M-V also in C-PCM and a vacuum, 9 runs (32 atoms): 742 to 1,521 s each on 8 vCPUs (AMD EPYC, Intel Xeon).", "search by a learned potential (OrbMol-v2) plus a model of solvation, 3 runs (12 to 20 atoms): 124 to 314 s each on 16 vCPUs (AMD EPYC, Intel Xeon).", "relaxation of the lowest candidates by B3LYP-D4 in C-PCM water, in PySCF, 2 runs (17 to 20 atoms): 279 to 427 s each on 8 vCPUs (AMD EPYC, Intel Xeon).", "vibrations by B3LYP-D4 in C-PCM water, in PySCF, 2 runs (17 to 20 atoms): 170 to 453 s each on 16 vCPUs (AMD EPYC, Intel Xeon).", "relaxation of the lowest candidates by B3LYP-D4 in C-PCM water, in PySCF, 3 runs (3 to 12 atoms): 17 to 133 s each on 4 vCPUs (AMD EPYC).", "vibrations by B3LYP-D4 in C-PCM water, in PySCF, 3 runs (3 to 12 atoms): 7 to 235 s each on 4 vCPUs (AMD EPYC, Intel Xeon).", "search by a learned potential (OrbMol-v2) plus a model of solvation, 2 runs (3 to 6 atoms): 10 to 18 s each on 4 vCPUs (AMD EPYC).", "def2-TZVPD single points in PySCF, in four functionals in SMD water, and in ωB97M-V also in C-PCM and a vacuum, 5 runs (3 to 20 atoms): 18 to 508 s each on 4 vCPUs (AMD EPYC, Intel Xeon)."]}